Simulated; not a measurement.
{"formula": "Ni3S2", "space_group": "R32", "property": "Raman spectrum", "method": {"name": "harmonic modes at Γ, from force constants by perturbation theory in r²SCAN", "program": "The DFT code, with our own scripts for the modes and their symmetries", "known_error": "In our tests on 8 metals, half of 23 measured Raman lines were met within 2.1%, but three were 13 to 15% off."}, "notes": ["Only a few kinds of bond are examined in naming a mode's motion, so it may also stretch others.", "The lines' areas aren't calculated.", "The k-points can move a metal's low modes far: in our tests a denser mesh raised one by half in one metal, and made a large imaginary one real in another."], "caution": "Some of these results are doubtful; see the notes after them.", "values": {"lines_allowed_by_symmetry": 6, "strongest_line_cm-1": null, "strongest_line_percent_of_area": null, "strongest_line_efficiency_1e-9_per_cm_per_sr": null, "total_efficiency_1e-9_per_cm_per_sr": null, "lines": [{"frequency_cm-1": 206, "symmetry": "E", "kinetic_energy_and_motion": "Ni 95%"}, {"frequency_cm-1": 215, "symmetry": "A1", "kinetic_energy_and_motion": "Ni 63%, S 37%"}, {"frequency_cm-1": 238, "symmetry": "E", "kinetic_energy_and_motion": "Ni 76%, S 24%"}, {"frequency_cm-1": 306, "symmetry": "E", "kinetic_energy_and_motion": "S 71%, Ni 29%; stretches Ni–S"}, {"frequency_cm-1": 341, "symmetry": "A1", "kinetic_energy_and_motion": "S 63%, Ni 37%; stretches Ni–S"}, {"frequency_cm-1": 357, "symmetry": "E", "kinetic_energy_and_motion": "S 74%, Ni 26%; stretches Ni–S"}], "optical_modes_by_where_symmetry_allows_them": {"Raman": "2A1", "infrared": "2A2", "Raman and infrared": "4E"}}, "structure": {"cell": {"a": 5.676, "c": 7.06}, "sites": [["Ni", "9d", 0.7449, 0, 0], ["S", "6c", 0, 0, 0.2455]], "relaxed_in": "r²SCAN", "starting_structure": "a measured one from the Crystallography Open Database"}, "measured": ["The measured highest Raman-active phonon that isn't an LO mode is 350 cm⁻¹, at room temperature, by Raman spectroscopy, on a sulphurised nickel electrode (Haghverdi Khamene et al., ChemSusChem, 2026).", "A measured frequency includes anharmonicity, which a harmonic one leaves out, and a mode that the measurement doesn't see can lie higher."], "ground_state": {"method": "r²SCAN", "program": "dft", "energy_above_hull_meV_per_atom": 0, "magnetic_order": "none"}, "notes_on_the_results": {"notes": ["In r²SCAN the crystal has no gap, so any laser would be in resonance.", "A separate calculation of its harmonic spectrum, by frozen waves, found no imaginary mode at its own wavevectors."]}, "run_times": {"this_property": ["r²SCAN DFPT Γ-point phonons with their ground state (5 atoms, 1,372 k-points): 4.9 min on 16 vCPUs (AMD EPYC)."]}}